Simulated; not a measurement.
{"material": "amorphous La₄₀Sr₃₅Zr₁₇Hf₈ oxide", "nominal_atomic_percent": {"Hf": 3.27, "La": 16.33, "O": 59.18, "Sr": 14.29, "Zr": 6.94}, "how_its_cells_were_made": "The learned potential PET-MAD-S 1.6 cooled 6 melts of about 98 atoms (starting temperature 3900 to 4500 K) at 85 to 99 K/ps, with its pressure corrected to DFT's, to 45% of their starting temperature, and then to 300 K in a few ps. VASP, in r²SCAN+rVV10 without spin, then relaxed each glass's atoms and volume at 0 K. Springs kept the hot anions from pairing. So fast a quench leaves more disorder than a real glass has, and the composition may really crystallise or unmix.", "cell": "Number 1 of 6. One cell's values scatter about the glass's.", "atoms_in_the_cell": {"Hf": 3, "La": 16, "O": 58, "Sr": 14, "Zr": 7}, "structure": {"method": "A learned potential's quench, last relaxed in r²SCAN+rVV10 by our DFT code.", "cubic_cell_side_angstrom": 11.724, "positions_angstrom": {"Hf": [[10.42, 7.24, 8.59], [0.53, 7.27, 2.26], [4.79, 7.29, 7.46]], "La": [[4.23, 11.47, 11.14], [9.2, 5.93, 2.67], [6.96, 1.27, 8.6], [7.88, 5.41, 10.43], [8.64, 8.27, 5.12], [11.48, 11.37, 9.08], [8.64, 2.67, 4.36], [3.16, 6.29, 4.5], [7.32, 5.19, 6.78], [3.1, 5.02, 0.9], [4.73, 4.25, 9.21], [5.03, 7.66, 10.82], [7.36, 9.01, 8.66], [1.92, 4.83, 7.71], [9.96, 3.14, 8.49], [3.32, 0.61, 8.02]], "O": [[10.37, 7.81, 6.74], [2.07, 0.41, 10.16], [8.7, 5.9, 5.02], [3.52, 6.64, 9.04], [10.71, 6.55, 1.04], [3.5, 9.31, 11.04], [5.92, 2.29, 2.81], [2.82, 11.45, 1.23], [1.86, 2.66, 4.02], [4.86, 1.73, 9.62], [10.52, 3.96, 3.53], [1.17, 11.44, 7.31], [8.43, 2.9, 6.65], [6.85, 10.96, 9.9], [7.87, 1.47, 10.92], [7.22, 9.1, 0.23], [2.24, 4.02, 10.0], [9.8, 11.07, 11.66], [6.79, 6.47, 2.88], [10.3, 1.15, 4.9], [2.92, 2.59, 7.14], [1.0, 3.49, 0.74], [7.85, 10.16, 6.71], [9.35, 5.49, 8.13], [0.0, 3.62, 7.15], [5.37, 0.64, 7.02], [4.21, 4.66, 2.88], [6.97, 3.71, 9.02], [9.69, 4.13, 10.67], [7.79, 4.07, 1.71], [9.69, 0.55, 7.91], [10.18, 10.14, 5.12], [1.36, 5.32, 2.74], [3.87, 8.11, 5.92], [0.35, 6.26, 8.99], [0.25, 9.23, 1.59], [2.01, 7.99, 3.53], [11.01, 7.21, 3.84], [8.72, 8.35, 2.55], [6.41, 9.84, 3.44], [4.61, 5.26, 6.86], [3.5, 2.46, 0.32], [4.69, 0.24, 4.13], [5.27, 5.04, 11.36], [8.93, 7.51, 9.94], [11.55, 1.83, 10.33], [5.1, 9.03, 8.49], [5.9, 0.04, 1.01], [4.91, 7.73, 1.4], [11.6, 1.41, 2.07], [6.7, 7.6, 6.57], [6.55, 4.04, 4.79], [1.48, 6.25, 5.99], [1.83, 6.91, 0.46], [7.63, 0.5, 4.76], [8.28, 0.49, 1.98], [11.27, 9.01, 9.46], [6.31, 6.53, 8.99]], "Sr": [[10.22, 11.14, 2.9], [0.61, 11.36, 0.55], [0.72, 1.69, 5.9], [0.02, 5.23, 11.13], [9.85, 8.66, 0.19], [9.8, 2.22, 0.45], [10.94, 5.45, 5.63], [0.62, 8.67, 5.5], [4.79, 2.42, 5.42], [5.46, 10.19, 5.74], [1.76, 8.07, 9.99], [3.06, 9.19, 1.78], [6.06, 2.61, 0.3], [3.41, 1.51, 2.56]], "Zr": [[6.43, 0.26, 3.06], [9.17, 11.6, 6.04], [0.52, 3.3, 2.75], [6.19, 4.52, 2.93], [7.78, 11.35, 0.0], [1.79, 2.36, 10.91], [6.72, 8.41, 2.1]]}}, "density": {"method": "The volume that VASP's r²SCAN+rVV10 gave after the learned potential's quench.", "known_error": "It was 4% from the measured density (root mean square) in 45 oxide glasses and dense films.", "g_per_cm3": 5.72}, "thermal_conductivity": {"method": "Calculated by the harmonic theory of Allen and Feldman, in r²SCAN+rVV10 without spin, by our plane-wave PAW DFT code. That relaxed the cell's atoms again at its volume, to 0.003 eV/Å, and found its force constants by perturbation theory, at 500 eV and Γ. They were interpolated to 4×4×4 wavevectors, with the long-ranged forces of the Born charges. A mode's diffusivity sums its couplings to the others by the heat flux, and we gave that sum's delta function a Gaussian's standard deviation of 0.86 meV, which is four spacings of the lower half of the modes. The modes have Bose–Einstein statistics, and the structure is frozen at every temperature. Anharmonicity, the long free paths of sound waves, any electrons' heat and a film's interfaces are left out.", "known_error": "It usually reads low, and it failed its check on films. For about 55 bulk oxide glasses at room temperature, it gave a median 0.8 of the measured value, and 0.65 to 1.1 for eight in ten. About a quarter of those were measured as diffusivities, which we multiplied by our own heat capacities. For 19 oxide and nitride films the median was 0.8 too, but that range was 0.5 to 1.6, and it predicted the changes between one laboratory's films no better than assuming none. In–Zn and In–Ga–Zn oxides read 0.45 to 0.75, and no oxide of Hf or Zr could be checked. Other temperatures are nearly unchecked, and the cold values can be much lower still, as Si₃N₄'s was at 100 K.", "cautions": ["Some of these results are doubtful; see the notes after them."], "at_300_k_w_per_m_k": 0.739, "along_x_y_and_z_at_300_k_w_per_m_k": [0.738, 0.747, 0.732], "by_temperature_w_per_m_k": {"100 K": 0.439, "150 K": 0.566, "200 K": 0.649, "250 K": 0.703, "300 K": 0.739, "400 K": 0.782, "500 K": 0.804, "600 K": 0.817}, "notes_on_the_results": {"cautions": ["In this cell, some interpolated modes away from Γ are imaginary, and are left out."]}}, "dielectric_response": {"method": "Perturbation theory in r²SCAN+rVV10 by our DFT code, on a shifted 2×2×2 mesh, with the ions' part from the harmonic modes at Γ. One soft mode can dominate that part in a cell.", "known_error": "These weren't themselves checked against measurements. In 356 oxide cells both constants were a median 2% above those of a method in VASP, whose static constant erred by about 25% against measured oxides. That one was 1.6 to 1.8 times too high for five of nine films with much La or Zr, and only 0.4 to 0.6 of the four highest measured constants, those of Nb₂O₅, SrTa₂O₆, LaLuO₃ and a bismuth borate.", "electronic_dielectric_constant": 3.96, "static_dielectric_constant": 22.6, "mean_born_charges_e": {"Hf": 4.49, "La": 3.97, "O": -2.49, "Sr": 2.49, "Zr": 4.64}}, "run_times": ["r²SCAN+rVV10 relaxation, perturbation theory with a field and Allen–Feldman sums in our DFT code (98 atoms): 713 s on 16 vCPUs (AMD EPYC)."]}